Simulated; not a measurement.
{"what": "The least recoil energy that knocks H off a surface, as in sputtering and in the ion step of plasma atomic layer etching", "surface": "bare Cu(111), then modified (added H: 12 in the cell, or 18.2 per nm²)", "kick": "It's given to the H atom, along the outward normal.", "series": "Other records change the material, its ending, the modifier, its coverage, the kicked atoms or the angle.", "method": "Born–Oppenheimer molecular dynamics in plane-wave PAW DFT, with r²SCAN in VASP, a cutoff of 400 eV and no dipole correction. It has a shifted 2×2 mesh, Gaussian smearing of 0.2 eV, whose free energy it follows, and the PAW files Cu and H.", "search": "The kicked atoms are given one common velocity, and the rest start still, at 0 K. Velocity Verlet moves them on VASP's forces, with no thermostat and a time step that keeps each move under about 0.1 Å. As bonds stretch, the electrons are solved again from spin-polarised starts, and a lower state is taken. A trial near the threshold then goes back to about where that state became the lower. The energy that it still gains is added to the outward motion of the kicked atoms and their ligands. A trial ends once the leading atom has turned back, or has come clear, with whatever it carries, by 2.5 Å more than the covalent radii's sum and at least 4 Å, or by 0.8 Å less once it's over the whole slab and pulled by under 0.2 eV/Å. One that does neither in 1.6 ps or 700 steps, or that nears the slab's next image, counts as not leaving. One that is clear counts as leaving if it has energy to spare. That is its kinetic energy along the normal, less the binding that remains and the numerical drift of the total energy, of which a hot molecule, or one with atoms that weren't kicked, is charged only its rise's share. The binding comes from the slab and the fragment calculated apart, each neutral and as it stands. Kicks are tried until one that takes it off and one that doesn't lie within 6%. That assumes that a stronger kick never does less, which can fail where the atom runs into others or can take them with it. Where that seemed likely, a weaker kick was tried too.", "limits": "This is one site and one direction, and counts only the first flight. What leaves is taken to be neutral, and the electrons stay in their lowest state that was found. Their total spin is free to change, which a real flight may be too quick for, and would then cost more. There are no vibrations, which would spread the threshold, and no spin–orbit coupling, which would lower it for a heavy open-shell atom. It isn't the ion energy at which sputtering begins, since an ion passes on only part of its energy, and that has to be turned outwards.", "check_against_measurements": "Three thresholds in r²SCAN were checked against electron-beam damage. A threshold's largest part is the energy to free an atom, which was checked by 24 elements' cohesive energies, without zero-point or spin–orbit terms. In r²SCAN those are a mean of 0.36 eV (6%) off, and the differences between elements 0.51 eV (25%), of which 94% have the right sign. The three thresholds meet the marks that were set beforehand, but those differences miss theirs, of 20%, so a comparison between elemental solids is rough. Its bonds to other elements weren't checked.", "slab": "Cu₆₀H₁₂, over 66 Å². The slab was cut from the bulk crystal, with 5 atomic layers. The lowest 2 are held at the bulk's places. The modified layer is the lowest, in r²SCAN+rVV10 in our DFT code, of those that learned potentials proposed after 25,239 trial structures. A plasma leaves a layer that is less ordered, and often thicker. Its lattice is r²SCAN+rVV10's, from our DFT code. Its free atoms were relaxed in r²SCAN in VASP, to a largest force of 0.01 eV/Å.", "threshold_in_r²SCAN": {"eV": 2.42, "between_eV": [2.361, 2.491], "found": "where the spare energy vanishes, by interpolation", "the_H_leaves_just_above_it_as": "H", "ratio_to_the_frozen_removal_energy": 1.01}, "the_kicked_atoms": {"about": "In r²SCAN, before the kick. Bonds are judged by distance, up to 1.25 times the covalent radii's sum, but none is counted between a compound's cations, and only one for an H on a non-metal. Bader's charges scatter by about 0.1 e between like atoms.", "kicked_mass_Da": 1.0, "depth_of_the_H_under_the_highest_atom_Å": 0.0, "bonds_to_the_rest_Å": {"H–Cu": [1.68, 1.69, 1.69]}, "Bader_charges_e": {"the_kicked_H": -0.23, "mean_of_the_atoms_that_hold_it": {"Cu": 0.25}}}, "frozen_removal_energy": {"about": "The energy to take the kicked atoms far away with every atom frozen, theirs and the slab's, as single points on the r²SCAN structure. The slab and the free atoms are each neutral, and each the lowest that a few starting spins led to. The other methods start from r²SCAN's electronic states, and only rVV10 has long-range dispersion. Nothing relaxes, so it's more than a desorption energy.", "eV": {"r²SCAN": 2.41, "r²SCAN+rVV10": 2.46, "PBEsol": 2.54, "RPBE": 2.08}, "the_methods": "agree that it costs energy", "spread_eV": 0.46, "spread_%_of_r²SCAN's": 19.0, "moments_in_r²SCAN_μB": {"free H": 1, "the slab that is left": 0.0}}, "trials_in_r²SCAN": [{"kick_eV": 2.361, "outcome": "H comes clear, but would fall back", "after_fs": 27, "steps_calculated": 28, "highest_rise_Å": 2.19, "kinetic_energy_along_the_normal_eV": 0.03, "binding_that_remains_eV": 0.1, "spare_eV": -0.06, "gained_by_changes_of_spin_state_eV": 0.03, "drift_of_the_total_energy_%_of_the_kick": -0.2}, {"kick_eV": 2.491, "outcome": "H leaves", "after_fs": 20, "steps_calculated": 27, "highest_rise_Å": 2.19, "kinetic_energy_along_the_normal_eV": 0.16, "binding_that_remains_eV": 0.1, "spare_eV": 0.07, "gained_by_changes_of_spin_state_eV": 0.03, "drift_of_the_total_energy_%_of_the_kick": -0.2}, {"kick_eV": 3.674, "outcome": "H leaves", "after_fs": 11, "steps_calculated": 27, "highest_rise_Å": 2.23, "kinetic_energy_along_the_normal_eV": 1.34, "binding_that_remains_eV": 0.09, "spare_eV": 1.25, "gained_by_changes_of_spin_state_eV": 0.04, "drift_of_the_total_energy_%_of_the_kick": -0.1}], "the_slowest_flight_that_left": {"about": "In r²SCAN, after the kick of 2.491 eV. The rise, the kinetic energy and the pull are along the normal, for the centre of mass of the kicked atoms with any ligands that hung on them, less any that have broken away. Their moment is that within the PAW spheres, which hold only part of it.", "columns": ["fs", "rise_Å", "kinetic_energy_eV", "the_cell's_potential_energy_eV", "pull_back_eV_per_Å", "moment_μB"], "rows": [[2.55, 0.54, 1.95, 0.54, 1.75, 0.0], [5.75, 1.06, 0.94, 1.54, 1.89, 0.0], [10.77, 1.58, 0.36, 2.12, 0.56, 0.32], [16.95, 2.01, 0.2, 2.26, 0.23, 0.36]], "hardest_pull_eV_per_Å": 1.98, "at_a_rise_of_Å": 0.8, "as_H_comes_clear": {"angle_from_the_normal_deg": 3, "kinetic_energy_of_its_sideways_motion_eV": 0.0, "kinetic_energy_of_the_slab_eV": 0.03, "largest_move_of_an_atom_of_the_slab_Å": 0.06}}, "least_energy_of_a_particle_that_could_give_the_kick": {"about": "By the kinematics of one elastic head-on collision, from the r²SCAN threshold. They hold only for one direct hit from behind the atom, as by an electron that has crossed a thin foil, and aren't thresholds for a plasma's ions.", "an_ion_eV": {"He": 3.77, "Ne": 13.4, "Ar": 25.2, "Kr": 51.6, "Xe": 80.1}, "an_electron_keV": 1.11}, "tests_of_the_method": {"The frozen removal energy in r²SCAN on a shifted 4×4 mesh": {"eV": 2.4, "difference_eV": -0.01, "difference_%": -0.3}}, "structure": {"about": "In Å, with atoms counted from 0.", "cell": [[8.721, 0.0, 0.0], [-4.36, 7.553, 0.0], [0.0, 0.0, 23.1]], "symbols": ["Cu", "Cu", "Cu", "Cu", "Cu", "Cu", "Cu", "Cu", "Cu", "Cu", "Cu", "Cu", "Cu", "Cu", "Cu", "Cu", "Cu", "Cu", "Cu", "Cu", "Cu", "Cu", "Cu", "Cu", "Cu", "Cu", "Cu", "Cu", "Cu", "Cu", "Cu", "Cu", "Cu", "Cu", "Cu", "Cu", "Cu", "Cu", "Cu", "Cu", "Cu", "Cu", "Cu", "Cu", "Cu", "Cu", "Cu", "Cu", "Cu", "Cu", "Cu", "Cu", "Cu", "Cu", "Cu", "Cu", "Cu", "Cu", "Cu", "Cu", "H", "H", "H", "H", "H", "H", "H", "H", "H", "H", "H", "H"], "positions": [[-1.454, 2.518, 2.0], [-1.454, 5.035, 2.0], [-3.634, 6.294, 2.0], [0.727, 1.259, 2.0], [0.727, 3.776, 2.0], [2.907, 0.0, 2.0], [2.907, 2.518, 2.0], [2.907, 5.035, 2.0], [0.727, 6.294, 2.0], [5.087, 1.259, 2.0], [5.087, 3.776, 2.0], [7.267, 0.0, 2.0], [-0.727, 1.259, 4.056], [-0.727, 3.776, 4.056], [-2.907, 5.035, 4.056], [1.454, 0.0, 4.056], [1.454, 2.518, 4.056], [-0.727, 6.294, 4.056], [3.634, 1.259, 4.056], [3.634, 3.776, 4.056], [1.454, 5.035, 4.056], [5.814, 0.0, 4.056], [5.814, 2.518, 4.056], [3.634, 6.294, 4.056], [-0.005, -0.008, 6.134], [-0.005, 2.509, 6.134], [-2.185, 3.768, 6.134], [-2.185, 6.285, 6.134], [2.175, 1.25, 6.133], [-0.005, 5.027, 6.134], [4.356, -0.008, 6.133], [4.356, 2.509, 6.134], [2.175, 3.768, 6.134], [2.175, 6.285, 6.133], [6.536, 1.25, 6.133], [4.356, 5.027, 6.134], [-3.638, 6.285, 8.194], [0.722, 1.25, 8.194], [-1.458, 2.509, 8.194], [-1.458, 5.027, 8.194], [2.902, -0.008, 8.194], [0.722, 3.768, 8.194], [0.722, 6.285, 8.194], [5.082, 1.25, 8.194], [2.902, 2.509, 8.194], [2.902, 5.027, 8.194], [7.263, -0.008, 8.194], [5.082, 3.768, 8.194], [-2.91, 5.031, 10.343], [1.451, -0.004, 10.343], [-0.729, 1.255, 10.343], [-0.729, 3.772, 10.343], [-0.73, 6.29, 10.343], [1.451, 2.514, 10.343], [1.451, 5.031, 10.343], [5.811, -0.004, 10.343], [3.631, 1.255, 10.343], [3.631, 3.772, 10.343], [3.631, 6.29, 10.343], [5.811, 2.514, 10.343], [2.175, 8.804, 11.195], [-4.365, 5.028, 11.195], [6.536, -1.266, 11.195], [-2.185, 3.769, 11.195], [4.355, -0.008, 11.195], [-0.005, 5.028, 11.195], [2.175, 3.769, 11.195], [4.356, 2.51, 11.195], [8.716, -0.007, 11.195], [-0.005, 2.51, 11.195], [2.175, 1.251, 11.195], [2.175, -1.266, 11.195]], "held_atoms": [0, 1, 2, 3, 4, 5, 6, 7, 8, 9, 10, 11, 12, 13, 14, 15, 16, 17, 18, 19, 20, 21, 22, 23], "kicked_atoms": [60], "direction_of_the_kick": [0, 0, 1], "moves_of_over_0.2_Å_by_the_end_of_the_trial_at_2.491_eV": {"H 60": [-0.01, -0.02, 2.19]}}, "run_times": ["r²SCAN relaxation in VASP (72 atoms): 1,408 s on 32 vCPUs (AMD EPYC).", "single point in VASP (r²SCAN), 7 runs (71 to 72 atoms): 236 to 1,171 s each on 32 vCPUs (AMD EPYC, Intel Xeon).", "single points of a free atom or molecule in VASP, in several spin states (r²SCAN) (1 atoms): 19 s on 16 vCPUs (Intel Xeon).", "a leg of a r²SCAN trajectory in VASP, 4 runs (72 atoms): 1,313 to 4,605 s each on 32 vCPUs (AMD EPYC, Intel Xeon).", "single points in VASP (r²SCAN, r²SCAN+rVV10, PBEsol, RPBE), 2 runs (71 to 72 atoms): 441 to 509 s each on 32 vCPUs (AMD EPYC, Intel Xeon).", "single points of a free atom or molecule in VASP, in several spin states (r²SCAN, r²SCAN+rVV10, PBEsol, RPBE) (1 atoms): 44 s on 16 vCPUs (Intel Xeon).", "r²SCAN single point in VASP, with Bader's charges by critic2 (72 atoms): 452 s on 32 vCPUs (Intel Xeon)."]}